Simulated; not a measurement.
{"film": "Ru", "face": "Ru(0001)", "precursor": "Ru(Me-amd)2(CO)2", "co_reactants": ["O2", "NH3"], "abbreviations": {"HMe-amd": "N,N'-dimethylacetamidine, C4H10N2", "Me-amd": "N,N'-dimethylacetamidinate, C4H9N2"}, "about": "A calculated cycle of thermal atomic layer deposition (ALD), in growth on one face of the film itself, so it says nothing of nucleation on another material. Its values are calculated, and use a measurement only where they say so. The precursor and the process may never have been tried, and volatility wasn't calculated. * marks an adsorbed species, (g) a gas and (s) a solid. Formulas show which atoms are joined, and no multiple bonds.", "caveat": "In rev-vdW-DF2's tests of this slab with Cl, CO and an adatom, a finer k-mesh than the energies' moved an energy of adsorption by up to 0.01 eV (0.5%), a wider cell (where the site was the same) by 0.01 eV (0.6%), and more held layers by 0.07 eV (3.3%), where the percentages are of those energies' mean size.", "series": ["Thermal ALD on Ru(0001) with O2 and then NH3, in which the metal's precursor changes", "Thermal ALD on Ru(0001) from Ru(Me-amd)2(CO)2, in which the co-reactant changes", "Thermal ALD from Ru(Me-amd)2(CO)2 and O2 and then NH3, in which the film or its face changes"], "conditions": "Ru(Me-amd)2(CO)2 at 10 Pa for 2 s, then O2 at 100 Pa for 10 s, then NH3 at 100 Pa for 10 s, each followed by 5 s in vacuum.", "method": {"slab": "The slab was cut from the crystal at rev-vdW-DF2's lattice (a = 2.711, c = 4.276 Å), and is 6.4 Å thick, with its lowest 50% of atoms held.", "dft": "Plane-wave PAW DFT in our DFT code. Each adsorbed fragment and each step was calculated alone on a slab about 11 to 14 Å wide. Learned potentials proposed poses and paths, and rev-vdW-DF2 gave the structures and the adsorbates' harmonic vibrations. r²SCAN+rVV10, optB88-vdW and RPBE are single points on those. optB88-vdW is close kin to rev-vdW-DF2, so their agreement shows little. RPBE has no dispersion, and can leave a molecule unbound on those structures, which acts as a false barrier to its landing, so its kinetics means little for bulky precursors.", "network": "The steps were listed by rule: the loss of each ligand, the scissions of small fragments, chosen transfers of H and of ligands, and the ways to volatile products. A step outside that list may be faster. A metal complex or silane that any of our cycles doses is taken only in the pose in which it lands, even where a step makes it on the face. Some have a form that is lower by 0.2 to about 2 eV, so such a step can be far too slow. A larger ligand breaks down only by the one or two routes that a rough search with the learned potential PET-MAD found easiest, and takes H in one order. That choice matters: for one Ru precursor, adding other cycles' carbon fragments cut the growth 7 to 600 times, and the precursor's own deposition thousands of times.", "rates": "Harmonic transition-state theory, on the adsorbates' own modes less a saddle's lowest, with those under 50 cm⁻¹ raised to that, and ideal gases with their full entropy. There's no tunnelling, and equivalent paths count once. Diffusion and a molecule's landing in its adsorbed state are assumed to have no barrier. An atom joins or leaves a solid, with no barrier, as a bare adatom. On a flat face a lone one usually lies well above the solid, so the last ligand may leave more easily at a real step or island. A metal atom can also do so with one of the face's O, as at a kink, and in a further run with one halogen. Either can give etching, which may or may not be real. Where DFT's layers of a compound film's own elements, or of Al or Zn, gather into islands, atoms also pass straight between those and the solids, which can speed etching as well as growth, though a step's values are a lone adatom's. Other atoms first have to leave theirs.", "simulation": "Our own mean-field rate equations, with 15 sites a nm² and nothing fitted to measurements, ran from the clean face for up to 100 cycles. Residues can go on building up for thousands, so even a growth that isn't marked as still changing may later fall, or stop. By-products never return, one with a metal, Si or B but no C or H leaves no faster than its vapour pressure in that functional allows (where it isn't also a reactant, and the calculated solids and 100 Pa of O2 can make it up; RPBE's is often many powers of ten above the others', and can give false etching), and the face keeps its structure. In a cycle, residues stay on top and block the face, and a solid that their chemical potentials favour is only noted. The precursor was also run by itself, on the steps that all its cycles on this face share, and once more with its metal's carbides, nitrides, oxides and phosphides free to grow and one atomic layer of the film within reach. Any carbon of its own can also become graphite, with no barrier, in a third such run, and in no other. In those three its own O, and its N except on a nitride, are crowded as its other fragments are. No other solid has a surface of its own, so the model can miss the growth of an oxide that ends a real window. The cycles ended sooner only where they repeated exactly, or were very slow to integrate. Any others are marked as still changing if their deposit varied by over 5% plus 0.005 atoms a nm² in the last 30, unless they swing. A swing's mean can depend on the time steps. Bare foreign adatoms that are under 1e-20 a site name no solid, unless the face also holds islands of them, or bare carbon chains.", "crowding": "A fragment's binding weakens as in DFT's layers of it, or of one with the same two or more atoms other than H, and steeply beyond the densest, which a small cell can make too sharp for a large ligand. Any other, and NH3, is raised by the layer's spreading pressure times its van der Waals footprint, and if it's volatile by at most its binding. Any attraction in DFT's layers is left out, unless single atoms gather into islands. A gas with a calculated vapour pressure counts as volatile above 1e-4 Pa, a sharp switch that can itself start or stop the growth. Only this cycle's own layers lend their curves, so another cycle on this face may crowd the same fragment differently. A molecule that may lie on top of the layer takes almost no room, so one that evaporates slowly can pile up past a layer. A metal complex's saddle is raised as its reactants are, and any other by the mean of its two sides. There are no hydrogen bonds between unlike species, so NH3 and H2O are hindered too much. In 5678 of our rev-vdW-DF2 calculations of a fragment or a saddle in a layer of another, made after this rule was chosen, the mean rise was 0.52 eV, and 0.80 eV by this rule, whose mean error was 0.50 eV (77% of the rises' mean size). 40% of those layers were of O, CO, Cl or F, and 75% on pure metals. A full layer can jam, since a step's products need their whole size in it, which can give a false lack of growth. Growth can be very sensitive to those sizes: making one residue 7% smaller cut one cycle's a hundredfold, and giving fragments that differ only in H their own sizes, in place of one, moved some onsets by over 200 K, in several functionals alike. The model also assumes that H crowds only H, that bare metal atoms crowd only each other, that a co-reactant's own O, N, halogen, Si, B, Al or Zn species crowd only each other (but for O beside a halide or oxide precursor), and that all the rest crowd each other. In DFT's layers those groups do crowd each other. The assumption stands in for a real layer's defects and for reactions on top of it, so the groups' amounts can add up to more than a real face holds. One further run has a single group. Where a layer was calculated in two cells, and its lone fragment binds more strongly in the wider one than in the narrower, that gain counts as part of the crowding here, also for the fragments that take its curve, and so isn't in the printed steps."}, "checks_against_measurements": ["This model missed our pass mark against published processes (70% of each outcome right, and temperatures within 50 K, better than guessing their median and 75% in order). So did an earlier version, whose cases guided its changes. It ran at its own doses, on flat faces, and is fitted to no case, but wasn't built blind to any. Growth counted, self-limited or not, at any temperature that the paper tried, unless one foreign solid stayed favoured. The figures are rev-vdW-DF2's. Its new cases are too few for a pass. Of 6 processes that grew the metal, it grew it in 3, but all of those are just old cases with one more dose. In 6 that grew an oxide or a nitride, it grew no metal, but nothing else either. For 7 precursors, its temperatures of decomposition were a mean 219 K from the published ones (42% of the absolute temperature; +162 K with its sign), or 120 K (23%; +40 K) if their carbon can become graphite, against 85 K for guessing their median. Many of the published ones are only upper bounds, and one is disputed. On the old cases, which are no test of the changes, it grew the metal in 19 of the 24 that did (RPBE in 4, and rev-vdW-DF2 in 2 if every adsorbate crowds every other), and wrongly in 3 of the 11 that didn't. It was off by 78 K (16%; +58 K) in 18 lowest reported temperatures of growth, against 47 K for guessing, and by 267 K (50%; +255 K) in 8 of decomposition, or 126 K (24%; +37 K) with graphite, against 86 K. Temperatures outside 50 to 650 °C count as those ends, and without graphite 9 of the 15 precursors didn't decompose below 650 °C. Most of the processes that grew the metal burn the ligands of Ru, Rh or Ir, and none confirms the model's growth from a chloride, or of a silicide or an aluminide.", "Against the tabulated enthalpies of 26 whole reactions of 12 precursors (halides, carbonyls and RuO₄), for each molecule of precursor, the mean absolute error was 1.57 eV (47% of the mean size) in rev-vdW-DF2, 1.59 (47%) in r²SCAN+rVV10, 1.94 (57%) in optB88-vdW and 1.76 (52%) in RPBE. Every one was too far uphill in every method, so the methods' spread doesn't show this error. VASP repeated three of them in all but RPBE, and was a further 0.05 to 0.36 eV uphill (2% to 13% of the error). In rev-vdW-DF2, 93 differences between them of over 0.3 eV (5.1 on average) were 15% off, and 95% had the right sign. So rev-vdW-DF2 missed our pass mark (0.5 eV and 15%). For 3 that burn two precursors' ligands, the mean absolute error was 5.53 eV (8.9% of the mean size) in rev-vdW-DF2, 4.46 (7.1%) in r²SCAN+rVV10, 5.67 (9.1%) in optB88-vdW and 4.88 (7.8%) in RPBE. So rev-vdW-DF2 missed our pass mark (the same).", "Against 15 barriers of small molecules on Ru, Rh, Ir and NiAl, derived from measurements (three are those of functionals that match molecular beams, one of them RPBE), the mean absolute error was 0.41 eV (46% of the mean size) in rev-vdW-DF2, 0.50 (55%) in r²SCAN+rVV10, 0.35 (39%) in optB88-vdW and 0.16 (18%) in RPBE. On average rev-vdW-DF2 put the 7 from the gas 0.56 eV (77%) too low, the 5 splittings on the surface 0.29 eV (31%) too low and the 3 recombinations 0.28 eV (22%) too high. In rev-vdW-DF2, 29 differences between them of over 0.2 eV (0.87 on average) were 58% off, and 86% had the right sign. So rev-vdW-DF2 missed our pass mark (0.2 eV and 25%, with differences under 50% off and 85% right in sign). RPBE met it. Trends between faces are barely tested. No measured case had a halogen, a precursor or a large ligand, or was on Mo or a silicide.", "Against 9 binding energies of H, O and small molecules on Ru, Rh and Ir, derived from measurements, the mean absolute error was 0.33 eV (29% of the mean size) in rev-vdW-DF2, 0.49 (43%) in r²SCAN+rVV10, 0.33 (29%) in optB88-vdW and 0.29 (25%) in RPBE. In rev-vdW-DF2, all of them were too strong. RPBE's error is mostly that of NH₃ and two alkanes, which it binds too weakly or not at all. In rev-vdW-DF2, 7 differences between them of over 0.2 eV (0.61 on average) were 25% off, and 100% had the right sign. So rev-vdW-DF2 missed our pass mark (0.2 eV and 25%, with differences under 50% off and 85% right in sign). Trends between faces are barely tested. No measured case had a halogen, a precursor or a large ligand, or was on Mo or a compound."], "this_network": {"fragments": 103, "steps": {"with a saddle": 199, "with no saddle on their lowest proposed path": 4, "with an estimated top": 1}, "layers": 17}, "how_steps_are_given": "Each functional's list is the reaction energy and the barrier (electronic, in eV), and log10 of the rate constant per second at 200, 300 and 400 °C. All are for the bare face, and count from reactants that lie apart, so crowding changes them. A rate is the constant times each reactant's coverage, and a landing's is for one site at its dose's pressure. The bonds and the prefactor are rev-vdW-DF2's, and the prefactor goes with the electronic barrier at 300 °C. The lists of fastest steps rank only scissions, chosen transfers and desorption, and not additions or most other reverse steps, which may be faster.", "cycle": {"simulation": "rev-vdW-DF2's at 300 °C", "outcome": "self-limited growth", "its last cycle's balance for each Ru atom, to two figures, without traces but with side reactions, which an endless supply of gas can make huge": "Ru(Me-amd)2(CO)2(g) + 4 O2(g) → Ru(s) + 3.9 CO2(g) + 4 HCN(g) + 2.1 CO(g) + 6.9 H2(g) + 0.09 H2O(g)", "route": "One closed route along that cycle's net flows, for one unit of Ru. Others run beside it, so its net reaction needn't be the balance. On balance this route takes up no NH3.", "net": {"reaction": "Ru(Me-amd)2(CO)2(g) + 4 O2(g) → Ru(s) + 4 CO2(g) + 4 HCN(g) + 2 CO(g) + 7 H2(g)", "electronic energy, and free energy at 200, 300 and 400 °C with each gas at 1 bar, in eV": {"rev-vdW-DF2": [-6.27, -15.61, -17.2, -18.79], "r²SCAN+rVV10": [-5.01, -14.36, -15.94, -17.54], "optB88-vdW": [-6.62, -15.96, -17.55, -19.14], "RPBE": [-7.82, -17.16, -18.74, -20.34]}, "agreement": "The functionals agree on the sign at 300 °C, where they differ by up to 2.80 eV, or 16% of its mean size.", "by_other_methods": {"about": "Enthalpy at 298 K, partly from measurement. The gases and the solid's free atoms are in each method, in Gaussians, with rev-vdW-DF2's vibrations. The atoms condense by their elements' measured enthalpies of sublimation (CRC Handbook, 2000), and a compound forms from its elements in rev-vdW-DF2. It has no spin–orbit coupling, whose lowering of a heavy atom would put deposition further downhill. No rate or simulation uses it. Against the tabulated enthalpies of 12 reductions of gaseous halides and oxides by H₂, the mean absolute error was 0.46 eV (20% of the mean size) in ωB97M-V, 0.55 (23%) in ωB97M(2) and 0.35 (15%) in CCSD(T). So ωB97M-V missed our pass mark (0.5 eV and 15%). On the 26 reactions by which the slabs' methods were checked, the mean absolute error was 0.72 eV (21% of the mean size) in ωB97M-V, 0.85 (25%) in ωB97M(2) and 0.32 (9.4%) in CCSD(T). On the 3 that burn ligands, the mean absolute error was 1.68 eV (2.7% of the mean size) in ωB97M-V, 1.68 (2.7%) in ωB97M(2) and 0.32 (2.1%) in CCSD(T) (on the 1 that gave a value). No scored case had Rh or Ir.", "enthalpy_at_25_°C_eV": {"CCSD(T)": -10.31, "ωB97M-V": -9.86, "ωB97M(2)": -9.57}}}, "doses": [{"dose": "Ru(Me-amd)2(CO)2", "sum": "Ru(Me-amd)2(CO)2(g) → Ru(s) + 4 HCN(g) + 2 CO(g) + 7 H2(g) + 2 C2*", "steps": [{"step": "Ru(Me-amd)2(CO)2(g) → Ru(Me-amd)2(CO)2*", "rev-vdW-DF2": [-4.72, 0.0, 3.6, 3.6, 3.6], "r²SCAN+rVV10": [-5.53, 0.0, 3.6, 3.6, 3.6], "optB88-vdW": [-4.61, 0.0, 3.6, 3.6, 3.6], "RPBE": [-0.78, 0.0, 0.0, -1.4, -2.3]}, {"step": "Ru(Me-amd)2(CO)2* → Ru(Me-amd)(CO)2* + Me-amd*", "note": "Its top is the highest of several saddles.", "rev-vdW-DF2": [-0.67, 0.33, 10.3, 10.9, 11.4], "r²SCAN+rVV10": [-0.61, 0.4, 9.6, 10.3, 10.9], "optB88-vdW": [-0.58, 0.22, 11.4, 11.9, 12.2], "RPBE": [-0.78, 0.0, 13.0, 13.1, 13.1], "bonds_at_the_saddle": "Ru–N 2.71 Å", "log10_prefactor": 13.8}, {"step": "Ru(Me-amd)(CO)2* → Ru(Me-amd)(CO)* + CO*", "rev-vdW-DF2": [0.04, 0.51, 7.8, 8.8, 9.5], "r²SCAN+rVV10": [0.01, 0.49, 8.0, 9.0, 9.6], "optB88-vdW": [-0.08, 0.45, 8.4, 9.3, 9.9], "RPBE": [-0.53, 0.31, 9.9, 10.5, 10.9], "bonds_at_the_saddle": "Ru–O 2.88 Å", "log10_prefactor": 13.2}, {"step": "Ru(Me-amd)(CO)* → Ru(CO)* + Me-amd*", "rev-vdW-DF2": [0.25, 0.49, 8.0, 8.9, 9.6], "r²SCAN+rVV10": [0.22, 0.5, 7.9, 8.8, 9.4], "optB88-vdW": [0.31, 0.5, 8.0, 8.9, 9.5], "RPBE": [0.23, 0.44, 8.6, 9.4, 9.9], "bonds_at_the_saddle": "Ru–N 3.60 Å", "log10_prefactor": 13.2}, {"step": "Me-amd* → CH3NC(CH3)NCH2* + H*", "times": "2", "rev-vdW-DF2": [-0.42, 0.44, 10.0, 10.6, 11.1], "r²SCAN+rVV10": [-0.42, 0.48, 9.7, 10.3, 10.8], "optB88-vdW": [-0.33, 0.54, 9.0, 9.8, 10.4], "RPBE": [-0.32, 0.51, 9.3, 10.0, 10.5], "bonds_at_the_saddle": "C–H 1.50 Å", "log10_prefactor": 14.5}, {"step": "CH3NC(CH3)NCH2* → CH3NC(CH3)NCH* + H*", "times": "2", "rev-vdW-DF2": [-0.17, 0.47, 9.4, 10.0, 10.5], "r²SCAN+rVV10": [-0.23, 0.43, 9.7, 10.3, 10.8], "optB88-vdW": [-0.07, 0.56, 8.4, 9.2, 9.8], "RPBE": [-0.11, 0.51, 8.9, 9.7, 10.2], "bonds_at_the_saddle": "C–H 1.53 Å", "log10_prefactor": 14.1}, {"step": "CH3NC(CH3)NCH* → CH3NC(CH3)NC* + H*", "times": "2", "rev-vdW-DF2": [-0.12, 0.59, 8.0, 8.8, 9.5], "r²SCAN+rVV10": [-0.23, 0.51, 8.7, 9.5, 10.0], "optB88-vdW": [-0.08, 0.63, 7.4, 8.4, 9.1], "RPBE": [-0.24, 0.55, 8.4, 9.2, 9.7], "bonds_at_the_saddle": "C–H 1.45 Å", "log10_prefactor": 14.0}, {"step": "CH3NC(CH3)NC* → CH2NC(CH3)NC* + H*", "times": "2", "rev-vdW-DF2": [-0.36, 0.4, 10.1, 10.6, 10.9], "r²SCAN+rVV10": [-0.37, 0.43, 9.8, 10.3, 10.7], "optB88-vdW": [-0.26, 0.5, 9.0, 9.7, 10.2], "RPBE": [-0.19, 0.55, 8.5, 9.3, 9.8], "bonds_at_the_saddle": "C–H 1.55 Å", "log10_prefactor": 14.1}, {"step": "CH2NC(CH3)NC* → CHNC(CH3)NC* + H*", "times": "2", "rev-vdW-DF2": [-0.36, 0.27, 11.5, 11.8, 12.0], "r²SCAN+rVV10": [-0.37, 0.27, 11.5, 11.8, 12.0], "optB88-vdW": [-0.26, 0.36, 10.5, 10.9, 11.3], "RPBE": [-0.25, 0.36, 10.5, 11.0, 11.3], "bonds_at_the_saddle": "C–H 1.59 Å", "log10_prefactor": 14.1}, {"step": "CHNC(CH3)NC* → CNC(CH3)NC* + H*", "times": "2", "rev-vdW-DF2": [-0.25, 0.38, 10.2, 10.7, 11.0], "r²SCAN+rVV10": [-0.33, 0.17, 12.4, 12.5, 12.6], "optB88-vdW": [-0.22, 0.47, 9.2, 9.8, 10.3], "RPBE": [-0.37, 0.57, 8.1, 8.9, 9.6], "bonds_at_the_saddle": "C–H 1.50 Å", "log10_prefactor": 14.0}, {"step": "CNC(CH3)NC* → CNC(CH2)NC* + H*", "times": "2", "rev-vdW-DF2": [0.04, 0.83, 4.1, 5.4, 6.3], "r²SCAN+rVV10": [-0.16, 0.68, 5.8, 6.7, 7.5], "optB88-vdW": [0.24, 1.04, 2.0, 3.6, 4.8], "RPBE": [0.69, 1.44, -2.3, 0.1, 1.8], "bonds_at_the_saddle": "C–H 1.53 Å", "log10_prefactor": 12.7}, {"step": "CNC(CH2)NC* → CH2CNC* + CN*", "times": "2", "rev-vdW-DF2": [0.17, 1.08, 2.7, 4.6, 6.0], "r²SCAN+rVV10": [0.11, 1.14, 2.1, 4.1, 5.6], "optB88-vdW": [0.14, 1.07, 2.8, 4.7, 6.1], "RPBE": [0.07, 1.06, 2.9, 4.8, 6.2], "bonds_at_the_saddle": "N–C 2.01 Å", "log10_prefactor": 14.1}, {"step": "CH2CNC* → CH2C* + CN*", "times": "2", "rev-vdW-DF2": [-0.73, 0.45, 9.0, 9.8, 10.4], "r²SCAN+rVV10": [-0.88, 0.46, 8.9, 9.7, 10.3], "optB88-vdW": [-0.78, 0.44, 9.1, 9.9, 10.4], "RPBE": [-0.82, 0.43, 9.2, 10.0, 10.5], "bonds_at_the_saddle": "N–C 1.83 Å", "log10_prefactor": 13.8}, {"step": "Ru(CO)* → Ru* + CO*", "rev-vdW-DF2": [-0.19, 0.27, 10.0, 10.5, 10.9], "r²SCAN+rVV10": [-0.21, 0.27, 9.9, 10.5, 10.8], "optB88-vdW": [-0.22, 0.26, 10.1, 10.5, 10.9], "RPBE": [-0.22, 0.31, 9.6, 10.2, 10.6], "bonds_at_the_saddle": "Ru–C 2.84 Å", "log10_prefactor": 12.9}, {"step": "CH2C* → CHC* + H*", "times": "2", "rev-vdW-DF2": [-0.1, 0.81, 6.2, 7.5, 8.4], "r²SCAN+rVV10": [-0.18, 0.77, 6.6, 7.8, 8.7], "optB88-vdW": [0.03, 0.94, 4.8, 6.3, 7.4], "RPBE": [0.05, 0.93, 4.9, 6.4, 7.4], "bonds_at_the_saddle": "C–H 1.48 Å", "log10_prefactor": 14.6}, {"step": "CHC* → C2* + H*", "times": "2", "rev-vdW-DF2": [0.48, 1.31, 0.7, 2.9, 4.5], "r²SCAN+rVV10": [0.42, 1.31, 0.7, 2.9, 4.5], "optB88-vdW": [0.52, 1.35, 0.3, 2.6, 4.2], "RPBE": [0.55, 1.37, 0.0, 2.4, 4.0], "bonds_at_the_saddle": "C–H 1.60 Å", "log10_prefactor": 14.4}, {"step": "CN* + H* → HCN*", "times": "4", "rev-vdW-DF2": [0.1, 0.85, 4.3, 5.9, 7.0], "r²SCAN+rVV10": [0.2, 0.9, 3.7, 5.4, 6.6], "optB88-vdW": [0.11, 0.86, 4.2, 5.8, 6.9], "RPBE": [0.16, 0.84, 4.4, 6.0, 7.1], "bonds_at_the_saddle": "C–H 1.47 Å", "log10_prefactor": 13.4}, {"step": "HCN* → HCN(g)", "times": "4", "rev-vdW-DF2": [2.05, 2.05, -4.6, -0.9, 1.7], "r²SCAN+rVV10": [2.3, 2.3, -7.3, -3.1, -0.2], "optB88-vdW": [1.86, 1.86, -2.7, 0.7, 3.1], "RPBE": [1.21, 1.21, 4.3, 6.4, 8.0], "log10_prefactor": 17.1}, {"step": "CO* → CO(g)", "times": "2", "rev-vdW-DF2": [2.03, 2.03, -5.3, -1.7, 0.8], "r²SCAN+rVV10": [2.22, 2.22, -7.3, -3.4, -0.6], "optB88-vdW": [1.99, 1.99, -4.8, -1.3, 1.1], "RPBE": [1.65, 1.65, -1.2, 1.7, 3.7], "log10_prefactor": 16.2}, {"step": "2 H* → H2*, with no saddle by assumption", "times": "7", "note": "Many starts of H2* fell apart as they relaxed on the learned potential PET-MAD, so the simulation lets it split and rejoin with no saddle, beside any path that has one. DFT didn't test that.", "reaction_energy_eV": {"rev-vdW-DF2": 0.71, "r²SCAN+rVV10": 0.77, "optB88-vdW": 0.67, "RPBE": 0.66}}, {"step": "H2* → H2(g)", "times": "7", "rev-vdW-DF2": [0.52, 0.52, 9.1, 9.9, 10.5], "r²SCAN+rVV10": [0.69, 0.69, 7.3, 8.5, 9.3], "optB88-vdW": [0.44, 0.44, 9.9, 10.6, 11.1], "RPBE": [0.28, 0.28, 11.6, 12.0, 12.3], "log10_prefactor": 14.5}, {"step": "Ru* → Ru(s)", "reaction_energy_eV": {"rev-vdW-DF2": -1.34, "r²SCAN+rVV10": -1.37, "optB88-vdW": -1.26, "RPBE": -1.24}}]}, {"dose": "O2", "sum": "4 O2(g) + 2 C2* → 4 CO2(g)", "steps": [{"step": "O2(g) → O2*", "times": "4", "rev-vdW-DF2": [-1.0, 0.0, 5.2, 5.1, 5.1], "r²SCAN+rVV10": [-0.82, 0.0, 5.2, 5.1, 5.1], "optB88-vdW": [-1.02, 0.0, 5.2, 5.1, 5.1], "RPBE": [-0.36, 0.0, 5.2, 5.0, 4.7]}, {"step": "O2* → 2 O*, with no saddle by assumption", "times": "4", "note": "Many starts of O2* fell apart as they relaxed on the learned potential PET-MAD, so the simulation lets it split and rejoin with no saddle, beside any path that has one. DFT didn't test that.", "reaction_energy_eV": {"rev-vdW-DF2": -5.12, "r²SCAN+rVV10": -5.59, "optB88-vdW": -5.11, "RPBE": -4.73}}, {"step": "C2* + O* → CCO*", "times": "2", "rev-vdW-DF2": [0.15, 2.1, -9.1, -5.2, -2.5], "r²SCAN+rVV10": [0.38, 2.34, -11.6, -7.3, -4.2], "optB88-vdW": [0.06, 2.11, -9.2, -5.3, -2.5], "RPBE": [-0.3, 2.02, -8.3, -4.5, -1.9], "bonds_at_the_saddle": "C–O 1.78 Å", "log10_prefactor": 13.3}, {"step": "CCO* → CO* + C*", "times": "2", "rev-vdW-DF2": [-0.63, 0.38, 9.0, 9.6, 10.0], "r²SCAN+rVV10": [-0.81, 0.31, 9.7, 10.2, 10.6], "optB88-vdW": [-0.62, 0.43, 8.4, 9.2, 9.7], "RPBE": [-0.59, 0.44, 8.4, 9.1, 9.6], "bonds_at_the_saddle": "C–C 1.76 Å", "log10_prefactor": 13.0}, {"step": "C* + O* → CO*", "times": "2", "rev-vdW-DF2": [0.25, 2.28, -10.4, -6.1, -3.2], "r²SCAN+rVV10": [0.44, 2.51, -12.7, -8.1, -4.8], "optB88-vdW": [0.18, 2.3, -10.6, -6.3, -3.3], "RPBE": [-0.21, 2.21, -9.6, -5.5, -2.6], "bonds_at_the_saddle": "C–O 1.77 Å", "log10_prefactor": 13.9}, {"step": "CO* + O* → CO2*", "times": "4", "rev-vdW-DF2": [1.39, 1.67, -4.9, -1.8, 0.4], "r²SCAN+rVV10": [1.45, 1.85, -6.7, -3.3, -0.9], "optB88-vdW": [1.46, 1.68, -5.0, -1.9, 0.3], "RPBE": [1.5, 1.68, -4.9, -1.8, 0.3], "bonds_at_the_saddle": "O–C 1.69 Å", "log10_prefactor": 12.9}, {"step": "CO2* → CO2(g)", "times": "4", "rev-vdW-DF2": [0.5, 0.5, 10.9, 11.8, 12.4], "r²SCAN+rVV10": [0.74, 0.74, 8.3, 9.7, 10.6], "optB88-vdW": [0.45, 0.45, 11.4, 12.2, 12.8], "RPBE": [-0.37, 0.0, 13.0, 13.1, 13.1], "log10_prefactor": 16.2}]}]}, "competing_reactions": {"fastest_steps_of_each_reactant_and_ligand": {"Ru(Me-amd)2(CO)2*": [{"step": "Ru(Me-amd)2(CO)2* → Ru(Me-amd)(CO)2* + Me-amd*", "values": "as above"}, {"step": "Ru(Me-amd)2(CO)2* → Ru(Me-amd)2(CO)* + CO*", "rev-vdW-DF2": [-0.34, 0.25, 10.2, 10.6, 10.9], "r²SCAN+rVV10": [-0.25, 0.33, 9.3, 9.9, 10.3], "optB88-vdW": [-0.28, 0.25, 10.2, 10.6, 10.9], "RPBE": [-0.29, 0.36, 9.1, 9.7, 10.1], "bonds_at_the_saddle": "Ru–C 2.19 Å", "log10_prefactor": 12.8}, {"step": "Ru(Me-amd)2(CO)2* → Ru(CH3NC(CH3)NCH2)(Me-amd)(CO)2* + H*", "rev-vdW-DF2": [-0.48, 0.41, 9.9, 10.5, 10.9], "r²SCAN+rVV10": [-0.49, 0.45, 9.4, 10.1, 10.6], "optB88-vdW": [-0.4, 0.49, 9.0, 9.7, 10.3], "RPBE": [-0.42, 0.46, 9.3, 10.0, 10.5], "bonds_at_the_saddle": "C–H 1.45 Å", "log10_prefactor": 14.1}, {"step": "Ru(Me-amd)2(CO)2* → Ru(Me-amd)2(CO)2(g)", "rev-vdW-DF2": [4.72, 4.72, -25.3, -16.6, -10.4], "r²SCAN+rVV10": [5.53, 5.53, -33.9, -23.7, -16.5], "optB88-vdW": [4.61, 4.61, -24.2, -15.6, -9.6], "RPBE": [0.78, 0.78, 13.0, 13.1, 13.1], "log10_prefactor": 24.9}], "O2*": [{"step": "O2* → 2 O*", "note": "Its lowest proposed path had no saddle. Any further barrier is the height of a pose on that path over the lowest one.", "rev-vdW-DF2": [-5.12, 0.0, 13.0, 13.1, 13.1], "r²SCAN+rVV10": [-5.59, 0.0, 13.0, 13.1, 13.1], "optB88-vdW": [-5.11, 0.0, 13.0, 13.1, 13.1], "RPBE": [-4.73, 0.0, 13.0, 13.1, 13.1], "log10_prefactor": 13.1}, {"step": "O2* → O2(g)", "rev-vdW-DF2": [1.0, 1.0, 5.8, 7.5, 8.7], "r²SCAN+rVV10": [0.82, 0.82, 7.7, 9.1, 10.1], "optB88-vdW": [1.02, 1.02, 5.5, 7.3, 8.5], "RPBE": [0.36, 0.36, 12.6, 13.1, 13.1], "log10_prefactor": 16.3}], "NH3*": [{"step": "NH3* → NH3(g)", "rev-vdW-DF2": [1.19, 1.19, 3.7, 5.6, 7.0], "r²SCAN+rVV10": [1.3, 1.3, 2.4, 4.6, 6.1], "optB88-vdW": [1.17, 1.17, 3.9, 5.8, 7.2], "RPBE": [0.64, 0.64, 9.5, 10.4, 11.1], "log10_prefactor": 16.1}, {"step": "Me-amd* + NH3* → HMe-amd* + NH2*", "rev-vdW-DF2": [0.17, 0.74, 4.0, 5.2, 6.0], "r²SCAN+rVV10": [0.17, 0.78, 3.7, 4.8, 5.7], "optB88-vdW": [0.23, 0.78, 3.6, 4.8, 5.6], "RPBE": [0.41, 1.0, 1.3, 2.9, 4.0], "bonds_at_the_saddle": "N–H 1.48 Å, N–H 1.16 Å", "log10_prefactor": 11.7}, {"step": "NH3* + O* → NH2* + OH*", "rev-vdW-DF2": [0.55, 1.15, 1.0, 3.0, 4.4], "r²SCAN+rVV10": [0.57, 1.22, 0.3, 2.4, 3.9], "optB88-vdW": [0.58, 1.14, 1.1, 3.1, 4.5], "RPBE": [0.66, 1.13, 1.2, 3.2, 4.6], "bonds_at_the_saddle": "N–H 2.07 Å, H–O 0.99 Å", "log10_prefactor": 13.1}, {"step": "NH3* → NH2* + H*", "rev-vdW-DF2": [-0.18, 1.21, 1.0, 3.0, 4.4], "r²SCAN+rVV10": [-0.24, 1.24, 0.7, 2.8, 4.2], "optB88-vdW": [-0.12, 1.27, 0.4, 2.5, 3.9], "RPBE": [-0.01, 1.36, -0.6, 1.7, 3.2], "bonds_at_the_saddle": "N–H 1.42 Å", "log10_prefactor": 13.7}], "Me-amd*": [{"step": "Me-amd* → CH3NC(CH3)NCH2* + H*", "values": "as above"}, {"step": "Me-amd* + NH3* → HMe-amd* + NH2*", "values": "as above"}, {"step": "Me-amd* + O* → CH3NC(CH3)NCH2* + OH*", "rev-vdW-DF2": [0.31, 1.34, 0.3, 2.5, 4.1], "r²SCAN+rVV10": [0.38, 1.42, -0.6, 1.8, 3.5], "optB88-vdW": [0.36, 1.42, -0.6, 1.8, 3.5], "RPBE": [0.35, 1.41, -0.5, 1.9, 3.6], "bonds_at_the_saddle": "C–H 1.45 Å, H–O 1.26 Å", "log10_prefactor": 14.3}], "CO*": [{"step": "CO* → CO(g)", "values": "as above"}, {"step": "CO* → C* + O*", "rev-vdW-DF2": [-0.25, 2.03, -8.7, -5.1, -2.5], "r²SCAN+rVV10": [-0.44, 2.07, -9.1, -5.4, -2.8], "optB88-vdW": [-0.18, 2.13, -9.8, -5.9, -3.2], "RPBE": [0.21, 2.42, -12.9, -8.5, -5.4], "bonds_at_the_saddle": "C–O 1.77 Å", "log10_prefactor": 12.8}]}, "the_precursor_alone": {"about": "One dose and purge of the precursor on the clean face at 400 °C, in rev-vdW-DF2's simulation.", "gases_given_off_less_taken_up_per_nm2": {"H2(g)": 21, "HCN(g)": 12, "CO(g)": 6.1, "Ru(Me-amd)2(CO)2(g)": -3.0, "C2H2(g)": 0.016}, "left_on_each_nm2": {"C2*": 5.8, "C*": 0.15, "CHC*": 0.15, "CH*": 0.098}, "one_of_its_routes": "Ru(Me-amd)2(CO)2(g) → Ru(s) + 4 HCN(g) + 2 CO(g) + 7 H2(g) + 2 C2*", "steps": [{"step": "Ru(Me-amd)2(CO)2(g) → Ru(Me-amd)2(CO)2*", "values": "as above"}, {"step": "Ru(Me-amd)2(CO)2* → Ru(Me-amd)(CO)2* + Me-amd*", "values": "as above"}, {"step": "Ru(Me-amd)(CO)2* → Ru(Me-amd)(CO)* + CO*", "values": "as above"}, {"step": "Ru(Me-amd)(CO)* → Ru(CO)* + Me-amd*", "values": "as above"}, {"step": "Me-amd* → CH3NC(CH3)NCH2* + H*", "times": "2", "values": "as above"}, {"step": "CH3NC(CH3)NCH2* → CH3NC(CH3)NCH* + H*", "times": "2", "values": "as above"}, {"step": "CH3NC(CH3)NCH* → CH3NC(CH3)NC* + H*", "times": "2", "values": "as above"}, {"step": "CH3NC(CH3)NC* → CH2NC(CH3)NC* + H*", "times": "2", "values": "as above"}, {"step": "CH2NC(CH3)NC* → CHNC(CH3)NC* + H*", "times": "2", "values": "as above"}, {"step": "CHNC(CH3)NC* → CNC(CH3)NC* + H*", "times": "2", "values": "as above"}, {"step": "CNC(CH3)NC* → CNC(CH2)NC* + H*", "times": "2", "values": "as above"}, {"step": "CNC(CH2)NC* → CH2CNC* + CN*", "times": "2", "values": "as above"}, {"step": "CH2CNC* → CH2C* + CN*", "times": "2", "values": "as above"}, {"step": "Ru(CO)* → Ru* + CO*", "values": "as above"}, {"step": "CH2C* → CHC* + H*", "times": "2", "values": "as above"}, {"step": "CHC* → C2* + H*", "times": "2", "values": "as above"}, {"step": "CN* + H* → HCN*", "times": "4", "values": "as above"}, {"step": "HCN* → HCN(g)", "times": "4", "values": "as above"}, {"step": "CO* → CO(g)", "times": "2", "values": "as above"}, {"step": "2 H* → H2*, with no saddle by assumption", "times": "7", "values": "as above"}, {"step": "H2* → H2(g)", "times": "7", "values": "as above"}, {"step": "Ru* → Ru(s)", "values": "as above"}]}, "by_thermodynamics": {"about": "Each reactant's most favourable overall reaction by itself or with the film, whatever its rate, among the calculated solids and this network's gases, by rev-vdW-DF2's free energy at 300 °C.", "Ru(Me-amd)2(CO)2": {"reaction": "Ru(Me-amd)2(CO)2(g) → Ru(s) + 9/2 C(s) + CO2(g) + 2 N2(g) + 9/2 CH4(g)", "electronic energy, and free energy at 200, 300 and 400 °C with each gas at 1 bar, in eV": {"rev-vdW-DF2": [-3.36, -7.7, -8.5, -9.28], "r²SCAN+rVV10": [-3.4, -7.74, -8.54, -9.33], "optB88-vdW": [-3.38, -7.72, -8.52, -9.3], "RPBE": [-4.24, -8.58, -9.38, -10.17]}, "agreement": "The functionals agree on the sign at 300 °C, where they differ by up to 0.88 eV, or 10% of its mean size."}, "O2": {"reaction": "Ru(s) + O2(g) → RuO2(s)", "electronic energy, and free energy at 200, 300 and 400 °C with each gas at 1 bar, in eV": {"rev-vdW-DF2": [-3.52, -2.56, -2.37, -2.18], "r²SCAN+rVV10": [-3.73, -2.77, -2.58, -2.4], "optB88-vdW": [-3.79, -2.83, -2.64, -2.45], "RPBE": [-2.5, -1.54, -1.35, -1.16]}, "agreement": "The functionals agree on the sign at 300 °C, where they differ by up to 1.29 eV, or 58% of its mean size."}, "NH3": {"reaction": "NH3(g) → 3/2 H2(g) + 1/2 N2(g)", "electronic energy, and free energy at 200, 300 and 400 °C with each gas at 1 bar, in eV": {"rev-vdW-DF2": [0.84, -0.01, -0.12, -0.24], "r²SCAN+rVV10": [0.99, 0.14, 0.03, -0.09], "optB88-vdW": [0.77, -0.08, -0.19, -0.31], "RPBE": [0.8, -0.05, -0.16, -0.28]}, "agreement": "The functionals disagree on the sign at 300 °C, where they differ by up to 0.22 eV, or 176% of its mean size."}}, "decomposition_in_the_gas": {"method": "Single points in Gaussian bases in our DFT code, on PBE0-D3(BJ) structures, for the single steps that a search with the learned potential OrbMol-v2 found likeliest. Saddles have transition-state theory's rates, and bonds that break without one a ceiling, from rejoining at every collision. The rates are for 10 Pa of the vapour in 100 Pa of N2, and are forward ones alone, so less is lost where the products rejoin. Surfaces, chains and routes of several steps aren't counted, and can be far faster. Against 5 measured rates of silanes' and aluminium alkyls' eliminations at high pressure, the rates were off by a mean factor of 18.1 in ωB97M-V, 19.8 in PBE0-D3(BJ) and 86.0 in r²SCAN-D4. As free-energy barriers, in ωB97M-V, 8 differences between them of over 0.2 eV (0.68 on average) were 29% off, and 100% had the right sign. So ωB97M-V missed our pass mark (tenfold, with differences under 50% off and 85% right in sign). No transition metal's rate was checked, nor the slowing at low pressure. These rates aren't in the simulation.", "Ru(Me-amd)2(CO)2": {"fastest_at_400_°C": "Ru(Me-amd)2(CO)2 → Ru(Me-amd)2(CO) + CO", "log10 of a ceiling on the calculated channels' forward rate per second at 200, 300 and 400 °C": {"ωB97M-V": [0.5, 3.6, 5.7], "PBE0-D3(BJ)": [-1.7, 1.6, 4.0], "r²SCAN-D4": [-1.7, 2.1, 3.8], "ωB97M(2)": [-1.5, 2.0, 4.4], "CCSD(T)": [-0.5, 2.7, 5.0]}}, "O2": {"fastest_at_400_°C": "O2 → 2 O", "log10 of a ceiling on the calculated channels' forward rate per second at 200, 300 and 400 °C": {"ωB97M-V": [-48.3, -38.7, -32.0], "PBE0-D3(BJ)": [-49.1, -39.4, -32.5], "r²SCAN-D4": [-51.4, -41.2, -34.1], "ωB97M(2)": [-47.9, -38.4, -31.7], "CCSD(T)": [-45.8, -36.6, -30.2]}}, "NH3": {"fastest_at_400_°C": "NH3 → NH2 + H", "log10 of a ceiling on the calculated channels' forward rate per second at 200, 300 and 400 °C": {"ωB97M-V": [-38.2, -29.6, -23.6], "PBE0-D3(BJ)": [-36.8, -28.6, -22.7], "r²SCAN-D4": [-36.3, -28.1, -22.3], "ωB97M(2)": [-38.4, -29.8, -23.8], "CCSD(T)": [-37.9, -29.4, -23.5]}}}}, "simulated_growth": {"about": "Simulated every 25 °C. Growth is the metal's atoms a nm² in the last cycle, and counts from 0.15. It's unlimited, as in chemical vapour deposition, if it's over 30 or if a dose of the precursor by itself still deposits over a quarter as much after 200 to 1,900 s of it, on the shared steps, which lack any traps or routes that this cycle's add. That deposit may then still be changing, by tenfold or more. What one reactant deposits otherwise is named at about that share, and etching is a net loss of the metal. Such rates assume an endless supply of gas. Self-limited growth needn't be saturated, since the cycle may clear the residues that stop a reactant by itself. A window is where growth is self-limited, the metal's share of the deposit is within 9 at.% of the film's, the precursor doesn't go on depositing with its residues, and no foreign solid is named. One is named only if it's favoured at the end of every dose (in unlimited growth, of the precursor's), among the elements and the incomplete set of compounds, nearly all binary, that were calculated. The face also has to hold over one atom a nm² of each of its foreign elements, even if only in whole ligands, so a solid may be favoured within a window too. Of several, the one that gains most for each of its atoms is named, though another may be more stable. Wherever growth passed those tests as self-limited, up to five cycles were also run with the precursor's dose 100 times as long, and likewise with that of any co-reactant with Al or Zn. The precursor's part of a deposit is its metal, and that co-reactant's is all the rest. Unless that part was then under 4.5 atoms a nm², or under 7.5 times the usual growth, whole runs followed with the dose 10 and 100 times as long, and one that swings gives its mean. A rise from one length to the next is steep if each usual dose's length adds over 0.15 atoms a nm², and over a quarter of the usual growth. Growth doesn't count as self-limited where that part passes 45 atoms a nm² (80 for the precursor on a metal, with a co-reactant of Si or B, or with one of Al or Zn where the precursor alone deposits under 0.15) with or after a steep rise, even if it then levels off. Where the hundredfold dose gave under 45, but over 13.5 and over 22.5 times the usual growth, a dose 1,000 times as long was run too, which counts only if its own rise is steep. All those runs start from the clean face, which a longer dose can poison sooner, so a rise can be missed. The amounts are given up to 400 °C, and not for the further runs. All four functionals put every checked deposition from a halide, a carbonyl or RuO4 too far uphill, by about half of its enthalpy's mean size, so a lack of growth, or etching, may be false even where they agree.", "doubt": "As the precursor lands, a ligand already lets go of much of its hold on the metal, so its binding includes that, and its first barriers aren't those of the whole molecule. Whether a search finds such a form is partly chance, and can make similar precursors' binding differ by over 2 eV. The precursor's carbon has no sink in the model's main runs, so any that stays shuts the face, and limits the growth by assumption. A lack of deposition by the precursor alone, or a window's upper end, is therefore no sign that it's stable. In the other limit, if its carbon can also become graphite with no barrier, which may be too easy, the precursor alone first goes on depositing at 175 °C in rev-vdW-DF2. Only bare C atoms and chains become graphite, so any other fragments can jam the face, and delay that by over 100 K. RuO2 leaves as fast as its vapour pressure in the model allows at 500 °C in RPBE. That rate is an upper bound, and the pressure can be several powers of ten off, so any etching, onset or end of growth there is unsure. Up to 400 °C the film is etched as RuO4 in only some functionals (325 to 400 °C in RPBE), so that may be their error.", "rev-vdW-DF2": {"outcomes": {"50 to 125 °C": "no growth of Ru, with solid RuO2 favoured", "150 °C": "self-limited growth, with solid C favoured", "175 to 650 °C": "self-limited growth"}, "°C": [100, 150, 200, 250, 300, 350, 400], "Ru in a cycle": [0, 1.6, 2.2, 3.6, 4.3, 4.7, 5.0], "Ru from the precursor alone, with no sink for its carbon": [0, 0.017, 0, 0, 0, 0, 0], "Ru from the precursor alone, if its residues can form solids, and its carbon graphite, with no barrier": [0, 0.079, 0.54, 6.2, 36, 13, 52], "C left in broken ligands by its first dose": [12, 14, 12, 13, 13, 12, 12], "at_125_°C_where_the_cycles_give_no_growth": {"left_on_each_nm2": {"O*": 16, "RuO(Me-amd)*": 1.5, "CNC(CH2)NC*": 0.96, "H*": 0.11}, "most_limiting_step": "The face is still slowly filling with O, of which the doses remove less than they bring."}}, "r²SCAN+rVV10": {"outcomes": {"50 to 125 °C": "no growth of Ru, with solid RuO2 favoured", "150 °C": "no growth of Ru, with solid C favoured", "175 to 200 °C": "self-limited growth, with solid C favoured", "225 to 650 °C": "self-limited growth"}, "°C": [100, 150, 200, 250, 300, 350, 400], "Ru in a cycle": [0, 0.086, 1.9, 2.2, 3.8, 4.9, 5.1], "Ru from the precursor alone, with no sink for its carbon": [0, 0, 0.011, 0, 0, 0, 0], "Ru from the precursor alone, if its residues can form solids, and its carbon graphite, with no barrier": [0, 0, 0.25, 0.6, 3.6, 13, 56], "C left in broken ligands by its first dose": [12, 12, 15, 12, 13, 13, 12], "at_150_°C_where_the_cycles_give_no_growth": {"left_on_each_nm2": {"O*": 16, "H*": 3.3, "CNC(CH2)NC*": 2.9, "RuO(Me-amd)*": 0.42}, "most_limiting_step": "HCN* → HCN(g), in the dose and purge of Ru(Me-amd)2(CO)2. Its barrier on the bare face is 2.30 eV. Made ten times faster both ways, it raises the growth a few cycles later from 0.086 to 0.22, the most of 31 tried that pile up no residue. Over the last 20 of 200 more cycles the mean growth is 0.2 with that haste, and 0.085 without."}}, "optB88-vdW": {"outcomes": {"50 to 100 °C": "no growth of Ru, with solid RuO2 favoured", "125 °C": "no growth of Ru, with solid C favoured", "150 to 175 °C": "self-limited growth, with solid C favoured", "200 to 650 °C": "self-limited growth"}, "°C": [100, 150, 200, 250, 300, 350, 400], "Ru in a cycle": [0, 0.97, 2.0, 3.5, 4.4, 4.7, 5.2], "Ru from the precursor alone, with no sink for its carbon": [0, 0.0065, 0, 0, 0, 0, 0], "Ru from the precursor alone, if its residues can form solids, and its carbon graphite, with no barrier": [0, 0.017, 0.71, 3.5, 60, 620, 3600], "C left in broken ligands by its first dose": [12, 15, 9.5, 13, 12, 12, 12], "at_125_°C_where_the_cycles_give_no_growth": {"left_on_each_nm2": {"O*": 16, "CNC(CH3)NC*": 1.2, "CNC(CH2)NC*": 1.0, "RuO(Me-amd)*": 0.8}, "most_limiting_step": "None was confirmed. Making CNC(CH3)NC* + O* → CNC(CH2)NC* + OH* ten times faster both ways raises the growth a few cycles later from 0.0075 to 0.019, the most of 2 tried that pile up no residue, but that gain fades. Over the last 20 of 200 more cycles the mean growth is 0.00027 with that haste, and 0.0033 without. No other step was followed so long."}}, "RPBE": {"outcomes": {"50 to 275 °C": "no growth of Ru, with solid RuO2 favoured", "300 °C": "no growth of Ru", "325 to 650 °C": "etching"}, "°C": [100, 150, 200, 250, 300, 350, 400], "Ru in a cycle": [0, 0, 0.025, 0.095, 0.099, -0.89, -1.1], "Ru from the precursor alone, with no sink for its carbon": [0, 0, 0, 0, 0, 0, 0], "Ru from the precursor alone, if its residues can form solids, and its carbon graphite, with no barrier": [0, 0, 0, 0, 0, 0, 0], "C left in broken ligands by its first dose": [3.2, 3.2, 2.6, 2.3, 1.2, 0.72, 0.45], "at_300_°C_where_the_cycles_give_no_growth": {"left_on_each_nm2": {"O*": 14, "CN*": 0.76}, "most_limiting_step": "HCN* → HCN(g), in the dose and purge of Ru(Me-amd)2(CO)2. Its barrier on the bare face is 1.21 eV. Made ten times faster both ways, it raises the growth a few cycles later from 0.099 to 0.22, the most of 35 tried that pile up no residue. Over the last 20 of 200 more cycles the mean growth is 0.22 with that haste, and 0.099 without."}}, "rev-vdW-DF2, if every adsorbate crowds every other": {"50 to 200 °C": "no growth of Ru, with solid RuO2 favoured", "225 to 275 °C": "no growth of Ru, with solid C favoured", "300 to 375 °C": "no growth of Ru, with solid RuO2 favoured", "400 to 425 °C": "self-limited growth", "450 to 500 °C": "no growth of Ru, with solid RuO2 favoured", "525 °C": "no growth of Ru", "550 to 575 °C": "etching", "600 to 650 °C": "self-limited growth"}}, "one_simulated_cycle": {"about": "Cycle 4 of rev-vdW-DF2's simulation at 300 °C, on each nm². Only the largest amounts are given.", "doses": [{"dose": "Ru(Me-amd)2(CO)2", "gases_given_off_less_taken_up": {"H2(g)": 28, "HCN(g)": 17, "CO(g)": 9.3, "CO2(g)": 5.4, "Ru(Me-amd)2(CO)2(g)": -4.3, "H2O(g)": 0.36}, "left_after_its_purge": {"O*": 4.0, "CHC*": 2.6, "C2*": 1.8, "CH*": 1.8, "C*": 0.61}}, {"dose": "O2", "gases_given_off_less_taken_up": {"O2(g)": -17, "CO2(g)": 11, "H2(g)": 2.2, "H2O(g)": 0.028}, "left_after_its_purge": {"O*": 16}}, {"dose": "NH3", "gases_given_off_less_taken_up": {"O2(g)": 0.0051}, "left_after_its_purge": {"O*": 16}}]}, "simulated_window_up_to_400_°C": {"rev-vdW-DF2": "175 to 400 °C", "r²SCAN+rVV10": "225 to 400 °C", "optB88-vdW": "200 to 400 °C", "RPBE": "none", "agreement": "The functionals disagree on whether there is one.", "rev-vdW-DF2, if every adsorbate crowds every other": "400 °C", "what the precursor's own deposition leaves of each window if its carbon can also become graphite with no barrier": {"rev-vdW-DF2": "175 to 200 °C", "r²SCAN+rVV10": "225 °C", "optB88-vdW": "none"}, "caveat": "Within rev-vdW-DF2's window, a long dose of the precursor by itself favours solid C. It might go on decomposing on that solid, which the model can't show, so a real window may end far lower.", "solids_within_a_cycle": "At 300 °C rev-vdW-DF2 favours solid C after Ru(Me-amd)2(CO)2, by 0.96 eV an atom; and RuO2 after O2, by 0.68 eV an atom; and RuO2 after NH3, by 0.41 eV an atom. The model keeps such atoms on top, for another dose to remove, so a real film may be less pure, or that solid.", "self-limited growth, without the window's other conditions": {"rev-vdW-DF2": "150 to 400 °C", "r²SCAN+rVV10": "175 to 400 °C", "optB88-vdW": "150 to 400 °C", "RPBE": "none"}}}